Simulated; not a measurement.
{"formula": "Sr2IrCuAl4", "space_group": "Amm2", "property": "plasma frequency and Fermi velocity", "method": {"name": "r²SCAN", "program": "The DFT code and BoltzTraP2 26.3.1", "known_error": "In our tests on 28 metals, its plasma frequencies missed the measured ones by 13% in the median and were mostly too high, most of all in the magnets Fe and FeSn, at 1.7 and 2.6 times the measured."}, "notes": ["BoltzTraP2 interpolated the bands from 1400 irreducible k-points. The sums over the Fermi surface are at 300 K, without spin–orbit coupling. The plasma frequency is Drude's, unscreened. All electrons are taken to have one mean free path λ, which isn't calculated. Correlations that make electrons heavier are left out."], "values": {"plasma_frequency_eV": 3.65, "rms_fermi_velocity_1e5_m_per_s": 5.01, "resistivity_times_mean_free_path_1e-16_ohm_m2": 20.0, "lowest_plasma_frequency_eV": 3.06, "highest_plasma_frequency_eV": 4.43, "resistivity_times_mean_free_path_along_best_axis_1e-16_ohm_m2": 14.7, "resistivity_times_mean_free_path_along_worst_axis_1e-16_ohm_m2": 25.1}, "structure": {"cell": {"a": 7.276, "b": 4.17, "c": 11.504}, "sites": [["Sr", "2a", 0, 0, 0], ["Sr", "2b", 0.5, 0, 0.0938], ["Ir", "2a", 0, 0, 0.2682], ["Cu", "2b", 0.5, 0, 0.8225], ["Al", "4c", 0.1877, 0, 0.7303], ["Al", "4c", 0.3126, 0, 0.3665]], "relaxed_in": "r²SCAN", "starting_structure": "a calculated one from the Open Quantum Materials Database"}, "ground_state": {"method": "r²SCAN", "program": "dft", "energy_above_hull_meV_per_atom": 4, "magnetic_order": "none"}, "notes_on_the_results": {"notes": ["The plasma frequency is 4.43 eV along b, 3.31 along a and 3.06 along c, with a root mean square of 3.65. On their own k-mesh, these sums have 0.44 states per eV and atom at the Fermi level.", "The resistivity times λ is 14.7 × 10⁻¹⁶ Ω m² along b, 23.4 along c and 25.1 along a, with a harmonic mean of 20.0."]}, "run_times": {"this_property": ["r²SCAN single point with band energies (8 atoms, 300 k-points, bands at 88 k-points): 25 s on 4 vCPUs (AMD EPYC).", "r²SCAN single point with band energies, 6 runs (8 atoms, 300 k-points): from 12 s (bands at 228 k-points) to 28 s (bands at 1,400 k-points) on 16 vCPUs (AMD EPYC), summing to 1.7 min.", "BoltzTraP2, band interpolation and Boltzmann transport, 4 runs (8 atoms, 5 bands): from 4 s (88 irreducible k-points) to 13 s (1,400 irreducible k-points) on 4 vCPUs (AMD EPYC), summing to 28 s.", "Together these used 31 vCPU-minutes."]}}